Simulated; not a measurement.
{"series": "on bare W(110): first SiMe₃L dissociates at its bond to L; and in this step the two parts join again and leave", "what_changes": "the ligand L", "about": "These values are gathered from the members' own records, and the series may have further members that aren't given here. A pair of members is compared in the methods that have both. The methods disagree on it if two put it in opposite orders, each by more than any stated margin, and it's otherwise too close to tell if one is within that margin. Signs are counted likewise. A percentage is null where the mean size is within the margin. Agreement between methods doesn't show that they're right.", "quantities": [{"quantity": "the barrier from the lowest earlier minimum on the surface to the saddle, in eV", "methods_and_checks": ["Plane-wave PAW DFT on slabs in the DFT code, with no zero-point terms. A learned potential proposed the structures, r²SCAN+rVV10 converged them, and any other method is a single point on those. This sort of step hasn't been checked against measurements. Where 17 of our saddles' energies from the gas were set against experiments, mostly for small molecules on silicon and metals, r²SCAN+rVV10 was off by 0.38 eV on average (70% of their mean size), and too low in 16. On the same structures the error was 0.30 eV (55%) in rev-vdW-DF2, 0.28 eV (51%) in RPBE. RPBE has no dispersion term, so can put a state that dispersion binds, as it does a large adsorbed molecule, far too high. The methods' agreement is therefore also counted without it."], "members": [{"member": "Cl", "note": "Its own record lists a doubt.", "r²SCAN+rVV10": 2.28, "rev-vdW-DF2": 1.99, "RPBE": 1.65}, {"member": "F", "note": "Its own record lists a doubt. No saddle was sought for its molecule's release from the metal.", "r²SCAN+rVV10": 0.79, "rev-vdW-DF2": 0.75, "RPBE": 0.79}], "agreement": {"margin": 0.03, "all methods but RPBE": {"on_each_member's_sign": {"agree": 2, "disagree": 0}, "on_each_pair's_order": {"agree": 1, "disagree": 0}}, "all methods": {"on_each_member's_sign": {"agree": 2, "disagree": 0}, "on_each_pair's_order": {"agree": 1, "disagree": 0}}, "rev-vdW-DF2 against r²SCAN+rVV10": {"on_each_member's_sign": {"agree": 2, "disagree": 0}, "on_each_pair's_order": {"agree": 1, "disagree": 0}, "mean_difference": -0.165, "mean_absolute_difference_as_percent_of_the_mean_size": 10.7, "mean_absolute_difference_in_changes_between_members_as_percent_of_their_mean_size": 16.8}, "RPBE against r²SCAN+rVV10": {"on_each_member's_sign": {"agree": 2, "disagree": 0}, "on_each_pair's_order": {"agree": 1, "disagree": 0}, "mean_difference": -0.315, "mean_absolute_difference_as_percent_of_the_mean_size": 20.5, "mean_absolute_difference_in_changes_between_members_as_percent_of_their_mean_size": 42.3}}}, {"quantity": "the largest rise on the whole way from the reactants to the products, any desorption included, in eV", "methods_and_checks": ["Plane-wave PAW DFT on slabs in the DFT code, with no zero-point terms. A learned potential proposed the structures, r²SCAN+rVV10 converged them, and any other method is a single point on those. This sort of step hasn't been checked against measurements. Where 17 of our saddles' energies from the gas were set against experiments, mostly for small molecules on silicon and metals, r²SCAN+rVV10 was off by 0.38 eV on average (70% of their mean size), and too low in 16. On the same structures the error was 0.30 eV (55%) in rev-vdW-DF2, 0.28 eV (51%) in RPBE. RPBE has no dispersion term, so can put a state that dispersion binds, as it does a large adsorbed molecule, far too high. The methods' agreement is therefore also counted without it."], "members": [{"member": "Cl", "note": "Its own record lists a doubt.", "r²SCAN+rVV10": 2.62, "rev-vdW-DF2": 2.19, "RPBE": 1.65}, {"member": "F", "note": "Its own record lists a doubt. No saddle was sought for its molecule's release from the metal.", "r²SCAN+rVV10": 1.4, "rev-vdW-DF2": 1.05, "RPBE": 0.79}], "agreement": {"margin": 0.03, "all methods but RPBE": {"on_each_member's_sign": {"agree": 2, "disagree": 0}, "on_each_pair's_order": {"agree": 1, "disagree": 0}}, "all methods": {"on_each_member's_sign": {"agree": 2, "disagree": 0}, "on_each_pair's_order": {"agree": 1, "disagree": 0}}, "rev-vdW-DF2 against r²SCAN+rVV10": {"on_each_member's_sign": {"agree": 2, "disagree": 0}, "on_each_pair's_order": {"agree": 1, "disagree": 0}, "mean_difference": -0.39, "mean_absolute_difference_as_percent_of_the_mean_size": 19.4, "mean_absolute_difference_in_changes_between_members_as_percent_of_their_mean_size": 6.6}, "RPBE against r²SCAN+rVV10": {"on_each_member's_sign": {"agree": 2, "disagree": 0}, "on_each_pair's_order": {"agree": 1, "disagree": 0}, "mean_difference": -0.79, "mean_absolute_difference_as_percent_of_the_mean_size": 39.3, "mean_absolute_difference_in_changes_between_members_as_percent_of_their_mean_size": 29.5}}}, {"quantity": "the reaction energy, in eV", "methods_and_checks": ["Plane-wave PAW DFT on slabs in the DFT code, with no zero-point terms. A learned potential proposed the structures, r²SCAN+rVV10 converged them, and any other method is a single point on those. This sort of step hasn't been checked against measurements. Where 17 of our saddles' energies from the gas were set against experiments, mostly for small molecules on silicon and metals, r²SCAN+rVV10 was off by 0.38 eV on average (70% of their mean size), and too low in 16. On the same structures the error was 0.30 eV (55%) in rev-vdW-DF2, 0.28 eV (51%) in RPBE. RPBE has no dispersion term, so can put a state that dispersion binds, as it does a large adsorbed molecule, far too high. The methods' agreement is therefore also counted without it."], "members": [{"member": "Cl", "note": "Its own record lists a doubt.", "r²SCAN+rVV10": 2.62, "rev-vdW-DF2": 2.19, "RPBE": 0.65}, {"member": "F", "note": "Its own record lists a doubt. No saddle was sought for its molecule's release from the metal.", "r²SCAN+rVV10": 1.4, "rev-vdW-DF2": 1.05, "RPBE": -0.31}], "agreement": {"margin": 0.03, "all methods but RPBE": {"on_each_member's_sign": {"agree": 2, "disagree": 0}, "on_each_pair's_order": {"agree": 1, "disagree": 0}}, "all methods": {"on_each_member's_sign": {"agree": 1, "disagree": 1}, "on_each_pair's_order": {"agree": 1, "disagree": 0}}, "rev-vdW-DF2 against r²SCAN+rVV10": {"on_each_member's_sign": {"agree": 2, "disagree": 0}, "on_each_pair's_order": {"agree": 1, "disagree": 0}, "mean_difference": -0.39, "mean_absolute_difference_as_percent_of_the_mean_size": 19.4, "mean_absolute_difference_in_changes_between_members_as_percent_of_their_mean_size": 6.6}, "RPBE against r²SCAN+rVV10": {"on_each_member's_sign": {"agree": 1, "disagree": 1}, "on_each_pair's_order": {"agree": 1, "disagree": 0}, "mean_difference": -1.84, "mean_absolute_difference_as_percent_of_the_mean_size": 91.5, "mean_absolute_difference_in_changes_between_members_as_percent_of_their_mean_size": 21.3}}}]}